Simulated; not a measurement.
{"formula": "Hf2O(PO4)2", "space_group": "Cmce", "property": "elastic stiffness", "method": {"name": "r²SCAN, from the stresses under strains of about 1% with the atoms relaxed, at 0 K", "program": "dft", "known_error": "In our tests of r²SCAN on semiconductors and insulators without moments, the bulk modulus was typically 6% from the measured one (167 crystals), and the shear modulus 4%, mostly too high (57)."}, "notes": ["The constants are the independent ones, in Voigt's notation, with x along a and y in the plane of a and b.", "The first three moduli are a polycrystal's, as Hill's means of Reuss's and Voigt's bounds, and they give the sound speeds and the Debye temperature. The hydrostatic bulk modulus is a single crystal's, in the limit of zero pressure. The minimum conductivity is Cahill's estimate of what vibrations alone would carry in the same solid fully disordered, at high temperature, and isn't the crystal's.", "An elastically stable crystal can still have unstable vibrations.", "The values leave out spin–orbit coupling.", "The remaining notes are on the crystal's structure and ground state.", "The gap in r²SCAN is typically 20 to 30% too narrow, by our tests."], "values": {"bulk_modulus_GPa": 169, "shear_modulus_GPa": 71.9, "young_modulus_GPa": 189, "poisson_ratio": 0.31, "elastically_stable": true, "elastic_constants_GPa": {"C11": 297, "C12": 60.4, "C13": 74.6, "C22": 321, "C23": 164, "C33": 319, "C44": 62.5, "C55": 62.2, "C66": 45.6}, "density_g_per_cm3": 5.5, "hydrostatic_bulk_modulus_GPa": 167, "bulk_modulus_bounds_GPa": [167, 171], "shear_modulus_bounds_GPa": [67.2, 76.6], "universal_anisotropy_index": 0.73, "bulk_over_shear_modulus": 2.34, "young_moduli_along_x_y_z_GPa": [278, 235, 229], "linear_compressibilities_along_x_y_z_per_TPa": [2.6, 1.81, 1.59], "longitudinal_sound_speed_km_per_s": 6.93, "transverse_sound_speed_km_per_s": 3.61, "mean_sound_speed_km_per_s": 4.04, "debye_temperature_K": 511, "minimum_lattice_thermal_conductivity_W_per_m_K": 1.4}, "structure": {"cell": {"a": 6.61, "b": 8.661, "c": 11.864}, "sites": [["Hf", "8f", 0, 0.2059, 0.0621], ["P", "8f", 0, 0.1066, 0.3527], ["O", "4a", 0, 0, 0], ["O", "8f", 0, 0.0639, 0.6229], ["O", "8f", 0, 0.1383, 0.228], ["O", "16g", 0.1761, 0.1913, 0.415]], "relaxed_in": "r²SCAN", "starting_structure": "a calculated one from the Materials Cloud three-dimensional crystals database, as copied in the data set Massive Atomic Diversity"}, "ground_state": {"method": "r²SCAN", "program": "dft", "energy_above_hull_meV_per_atom": 5, "magnetic_order": "none"}, "notes_on_the_results": {"notes": ["The remaining notes are on the crystal's structure and ground state.", "The crystal lies 5 meV per atom above another structure of this formula, one from the Materials Project in space group C2/m."]}, "run_times": {"this_property": ["r²SCAN relaxation in a fixed cell for the elastic constants, 7 runs (26 atoms, 64 k-points): from 17 s (3 steps) to 32 s (6 steps) on 16 vCPUs (AMD EPYC), summing to 3.1 min."]}}